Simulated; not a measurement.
{"formula": "Ti5TaNb2", "space_group": "Cm", "property": "electric field gradients and quadrupole couplings", "method": {"name": "r²SCAN", "program": "dft", "known_error": "In our tests on 74 crystals, 83 quadrupole couplings of various elements lay typically 10% from the measured ones, and within 25% four times in five, though small ones can be far off."}, "notes": ["The gradients are for atoms at rest. Vzz is the tensor's principal value of largest size. A coupling is the size of eQVzz/h, for the isotope's tabulated quadrupole moment Q (Stone, IAEA, INDC(NDS)-0833, 2021). A site's number counts its element's sites in the structure's order.", "Spin–orbit coupling is left out, which can move the gradients at and beside Ta. In our tests it moved some heavy elements' by next to nothing, and Bi's in Bi₂Se₃ by over half."], "caution": "Some of these results are doubtful; see the notes after them.", "structure": {"cell": {"a": 8.789, "b": 6.719, "c": 6.426, "beta": 132.47}, "sites": [["Ti", "2a", 0, 0, 0], ["Ti", "4b", 0.2018, 0.2518, 0.9052], ["Ti", "4b", 0.2447, 0.2526, 0.4882], ["Ta", "2a", 0.4516, 0, 0.4028], ["Nb", "2a", 0.4889, 0, 0.9849], ["Nb", "2a", 0.9596, 0, 0.4133]], "relaxed_in": "r²SCAN", "starting_structure": "a calculated one from the Alexandria database"}, "values": {"sites": {"Ti1": {"Vzz_1e21_V_per_m2": -2.31, "asymmetry": 0.89, "isotope": "49Ti", "quadrupole_coupling_size_MHz": 13.8, "highest_NQR_line_MHz": 2.71}, "Ti2": {"Vzz_1e21_V_per_m2": 2.82, "asymmetry": 0.79, "isotope": "49Ti", "quadrupole_coupling_size_MHz": 16.8, "highest_NQR_line_MHz": 3.37}, "Ti3": {"Vzz_1e21_V_per_m2": -1.15, "asymmetry": 0.1, "isotope": "49Ti", "quadrupole_coupling_size_MHz": 6.88, "highest_NQR_line_MHz": 1.47}, "Ta": {"Vzz_1e21_V_per_m2": 14.3, "asymmetry": 0.61, "isotope": "181Ta", "quadrupole_coupling_size_MHz": 1100, "highest_NQR_line_MHz": 226}, "Nb1": {"Vzz_1e21_V_per_m2": 5.59, "asymmetry": 0.86, "Vzz_axis": "along a", "isotope": "93Nb", "quadrupole_coupling_size_MHz": 43.3, "highest_NQR_line_MHz": 6.76}, "Nb2": {"Vzz_1e21_V_per_m2": 6.79, "asymmetry": 0.32, "Vzz_axis": "at 40° to its shortest bond (to Ti)", "isotope": "93Nb", "quadrupole_coupling_size_MHz": 52.5, "highest_NQR_line_MHz": 8.68}}}, "ground_state": {"method": "r²SCAN", "program": "dft", "energy_above_hull_meV_per_atom": 92, "magnetic_order": "none"}, "notes_on_the_results": {"notes": ["By Löwdin's projections, Nb1's d orbitals hold 4.57 electrons, and dxy + dx²−y² − (dxz + dyz)/2 − dz² is 0.00, with z along the axis of Vzz; Nb2's d orbitals hold 4.58 electrons, and dxy + dx²−y² − (dxz + dyz)/2 − dz² is −0.03, with z along the axis of Vzz. These counts move charge from anions to cations, so they compare only between sites with like neighbours, and to about 0.03 electron. A positive imbalance makes Vzz more positive, but uneven p orbitals, which aren't counted, often outweigh it.", "At Ti1, Ti2, Ti3 and Ta, a coarser mesh of k-points may change the gradient by up to a quarter, or by 0.04 × 10²¹ V/m² where it is small.", "Where the asymmetry is near 1, Vzz's sign and axis say little."]}, "run_times": {"this_property": ["r²SCAN single point with electric field gradients, 2 runs (8 atoms): 29 s (1,440 k-points) and 52 s (2,925 k-points) on 16 vCPUs (AMD EPYC).", "r²SCAN single point (8 atoms, 648 k-points): 22 s on 16 vCPUs (AMD EPYC).", "Together these used 27 vCPU-minutes."]}}